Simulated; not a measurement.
{"fragment": "Al(CH3CH(CH2)CH3)(iPr-amd)", "formula": "AlC12H26N2", "abbreviations": {"CH3CH(CH2)CH3": "isobutyl, C4H9", "iPr-amd": "N,N'-diisopropylacetamidinate, C8H17N2"}, "face": "η₂-CuAl(001)", "about": "Part of a network of reactions for the thermal atomic layer deposition of CuAl on itself. The slab was cut from the crystal at rev-vdW-DF2's lattice (a = 12.064, b = 4.085, c = 6.914 Å), and is 11.3 Å thick, with its lowest 70% of atoms held and Al and Cu outermost. That cell is monoclinic, with β = 124.9°. In rev-vdW-DF2 it had the lowest surface energy of 43 endings of 6 low-index faces that aren't polar, each in its smallest cell, at chemical potentials midway between those of the film's equilibria with its two neighbouring solids. In rev-vdW-DF2's tests of this slab with Cl, CO and an adatom, a finer k-mesh than the energies' moved an energy of adsorption by up to 0.02 eV (1.6%), a wider cell (where the site was the same) by 0.01 eV (1.1%), and more held layers by 0.05 eV (3.6%), where the percentages are of those energies' mean size. The film is taken to be this form of the crystal, though it may grow in another, or be amorphous.", "method": "Plane-wave PAW DFT. rev-vdW-DF2 made the structures and vibrations, from starts that learned potentials proposed, and r²SCAN+rVV10, optB88-vdW and RPBE are single points on those structures. optB88-vdW is close kin to rev-vdW-DF2, so their agreement shows little, and RPBE has no dispersion, so it binds large fragments too weakly. A star marks what is adsorbed. Each fragment is alone in its cell on a clean face, where a film that grows is crowded and rough. Energies are electronic, with no zero-point energy unless they say so. The slab is Al72Cu66, with its lowest 96 atoms held, in a cell of 1.48 nm² by 30 Å, with a dipole correction. Its k-mesh is 2×2 shifted for structures and 3×3 shifted for energies, which are extrapolated from a Gaussian smearing of 0.2 eV. Each energy had a search for lower electronic states. rev-vdW-DF2's also tested for a magnet, and the other methods have spin only where it found one. Free molecules and solids were relaxed in rev-vdW-DF2 too, in cells and meshes of their own, and each method has one cutoff for them and the slab. Atoms count as bonded within 1.22 times the sum of their covalent radii plus 0.1 Å, and hollows of different stacking aren't told apart. Wavenumbers are with the slab held still, so by the reduced mass the stretch of a bond to one of its atoms is too low, by up to about half where that atom is much the lighter.", "search": "The learned potential PET-MAD relaxed 112 starts, which were made by docking it at random sites. It then tried 96 changes to the lowest. Another learned potential relaxed 144 more starts. DFT relaxed 5 of the proposed structures. Its state came from none of those searches' starts, but from a second search or a saddle's descent.", "known_errors": ["Against 9 binding energies of H, O and small molecules on Ru, Rh and Ir, derived from measurements, the mean absolute error was 0.33 eV (29% of the mean size) in rev-vdW-DF2, 0.49 (43%) in r²SCAN+rVV10, 0.33 (29%) in optB88-vdW and 0.29 (25%) in RPBE. In rev-vdW-DF2, all of them were too strong. RPBE's error is mostly that of NH₃ and two alkanes, which it binds too weakly or not at all. In rev-vdW-DF2, 7 differences between them of over 0.2 eV (0.61 on average) were 25% off, and 100% had the right sign. So rev-vdW-DF2 missed our pass mark (0.2 eV and 25%, with differences under 50% off and 85% right in sign). Trends between faces are barely tested. No measured case had a halogen, a precursor or a large ligand, or was on Mo or a compound.", "In all 26 whole reactions that were checked against tabulated enthalpies (of metal halides, carbonyls and RuO₄), all four methods put the way from the gaseous precursor to the film too far uphill, by a mean 1.6 to 1.9 eV a molecule (47% to 57% of the mean size). Their spread doesn't show this error, and how it's shared among the steps is unknown.", "A random 75 early fragments were searched again, about three times as hard and from another seed. In rev-vdW-DF2 that found a state over 0.1 eV lower (3% of a mean formation energy) in 6 of them, by at most 0.8 eV. The larger ones among them had had about 50 to 65 starts on PET-MAD, where later ones have 112."], "formation_energy_eV": {"reaction": "Al(solid) + 12 CH4(g) + 2 NH3(g) → Al(CH3CH(CH2)CH3)(iPr-amd)* + 14 H2(g)", "rev-vdW-DF2": 6.21, "r²SCAN+rVV10": 7.31, "optB88-vdW": 5.69, "RPBE": 11.03, "range": "5.34 eV, 71% of their mean size (1.62 eV without RPBE)", "signs": "agree"}, "in_rev-vdW-DF2": {"bonded": "Al to 2 Al and 1 Cu; C to 1 Al; N to 1 Al (×2)", "bonds_to_the_slab_Å": {"Al1–Cu(s)": [2.4], "Al1–Al(s)": [2.9, 2.9], "C19–Al(s)": [2.1], "N20–Al(s)": [2.02], "N31–Al(s)": [2.01]}, "own_bonds_Å": {"Al1–C2": 2.0, "C2–C5": 1.55, "C5–C7": 1.53, "C5–C11": 1.53, "Al1–C19": 2.53, "C15–C19": 1.53, "Al1–N20": 1.98, "C19–N20": 1.57, "N20–C21": 1.5, "C21–C23": 1.53, "C21–C27": 1.53, "Al1–N31": 1.98, "C19–N31": 1.57, "N31–C32": 1.5, "C32–C34": 1.53, "C32–C38": 1.53}, "bader_charge_e": -1.1, "bader_charges_e": {"Al1": 2.15, "C2": -0.66, "C5": 0.08, "C7": 0.01, "C11": 0.03, "C15": 0.02, "C19": -0.1, "N20": -1.46, "C21": 0.32, "C23": -0.0, "C27": -0.0, "N31": -1.46, "C32": 0.33, "C34": -0.0, "C38": 0.0}, "work_function_eV": {"clean": 4.1, "with_it": 3.46}, "d_band_centre_of_the_bonded_atoms_when_clean_eV": -3.42, "largest_move_of_a_slab_atom_Å": 0.52, "poses_and_their_eV_above_it_on_the_structures_mesh": [["Al to 2 Al and 1 Cu; C to 1 Al; N to 1 Al (×2)", 0.0], ["Al to 2 Al and 1 Cu; C to 1 Al; N to 1 Al (×2)", 0.13], ["Al to 2 Al and 1 Cu; C to 1 Al; N to 1 Al (×2)", 0.14], ["Al to 1 Al and 1 Cu; N to 1 Al", 0.51], ["Al to 2 Al and 1 Cu; N to 1 Al", 0.74]], "structure_Å": "Al1 0.00 0.00 2.19; C2 1.13 0.25 3.82; H3 0.71 -0.41 4.60; H4 1.03 1.27 4.23; C5 2.64 -0.04 3.63; H6 2.77 -0.83 2.86; C7 3.36 1.21 3.12; H8 4.42 1.00 2.91; H9 3.31 2.01 3.87; H10 2.90 1.59 2.20; C11 3.30 -0.55 4.92; H12 2.82 -1.48 5.27; H13 3.20 0.20 5.72; H14 4.37 -0.75 4.76; C15 -3.32 -1.13 3.17; H16 -4.22 -0.50 3.11; H17 -3.67 -2.16 3.10; H18 -2.88 -0.99 4.17; C19 -2.39 -0.81 2.00; N20 -1.86 0.67 2.08; C21 -2.41 1.56 3.15; H22 -2.45 0.98 4.09; C23 -3.80 2.11 2.85; H24 -3.74 2.90 2.08; H25 -4.23 2.59 3.75; H26 -4.51 1.35 2.50; C27 -1.47 2.75 3.40; H28 -1.39 3.39 2.50; H29 -0.46 2.44 3.69; H30 -1.88 3.37 4.21; N31 -1.07 -1.66 2.06; C32 -0.96 -2.71 3.14; H33 -1.32 -2.27 4.08; C34 0.50 -3.11 3.36; H35 1.15 -2.26 3.60; H36 0.92 -3.60 2.46; H37 0.56 -3.83 4.19; C38 -1.75 -3.99 2.85; H39 -1.24 -4.57 2.07; H40 -1.79 -4.62 3.75; H41 -2.78 -3.80 2.52; Cu(s) 0.62 0.21 -0.12; Al(s) -0.33 -2.13 0.26; Al(s) -1.55 1.50 0.26; Al(s) -3.46 -1.16 0.23"}, "run_times": ["a search for a fragment's poses with the learned potential PET-MAD (179 atoms): 3,158 s on 16 vCPUs (Intel Xeon).", "relaxations with a learned potential, and not DFT (179 atoms): 50 s on one shared H100.", "rev-vdW-DF2 relaxation of a slab, 6 runs (138 to 179 atoms): 83 to 1,764 s each on 16 vCPUs (AMD EPYC, AMD EPYC 9755, Intel Xeon).", "rev-vdW-DF2 single point on a slab, with a search for lower electronic states, 3 runs (138 to 179 atoms): 58 to 1,663 s each on 16 vCPUs (AMD EPYC, AMD EPYC 9755, Intel Xeon).", "r²SCAN+rVV10 single point on a slab, with a search for lower electronic states, 2 runs (138 to 179 atoms): 311 to 886 s each on 16 vCPUs (AMD EPYC, AMD EPYC 9755).", "optB88-vdW single point on a slab, with a search for lower electronic states, 2 runs (138 to 179 atoms): 238 to 279 s each on 16 vCPUs (AMD EPYC 9755, Intel Xeon).", "RPBE single point on a slab, with a search for lower electronic states, 2 runs (138 to 179 atoms): 166 to 167 s each on 16 vCPUs (AMD EPYC 9755, Intel Xeon).", "rev-vdW-DF2 force constants of an adsorbate by finite differences in the DFT code, 7 runs (179 atoms): 2,320 to 3,143 s each on 16 vCPUs (AMD EPYC 9755)."]}